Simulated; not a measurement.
{"formula": "NbPdSi", "space_group": "Pnma", "property": "surface energy and work function", "of": {"face": "(2 1 0)", "termination": "Si, with Nb at 0.23 Å beneath it as cut"}, "method": {"name": "r²SCAN on a slab", "program": "dft", "known_error": "In our r²SCAN tests, work functions were 0.2 eV too low on average and up to 0.7 (37 faces of 16 crystals), and five elements' mean surface energies within 21% of measurement; compounds' are untested."}, "notes": ["The surface stress is rough: in our test on one face of a metal, it went from 0.8 to 1.9 N/m with the mesh and the thickness.", "The slab is bare and stoichiometric. A learned potential (PET-OMat) chose its cut and starting positions, from which r²SCAN relaxed it. A reconstruction may have been missed, and no other thickness was tried."], "structure": {"cell": {"a": 6.463, "b": 3.755, "c": 7.447}, "sites": [["Nb", "4c", 0.0275, 0.25, 0.1637], ["Pd", "4c", 0.1479, 0.25, 0.5624], ["Si", "4c", 0.2692, 0.25, 0.8697]], "relaxed_in": "r²SCAN", "starting_structure": "a calculated one from the Materials Project", "slab": {"atoms": 60, "thickness_A": 12.2, "surface_cell": {"a": 7.45, "b": 9.91, "gamma": 90.0}}}, "values": {"surface_energy_J_per_m2": 1.97, "work_function_eV": 4.66, "tensile_surface_stress_averaged_over_directions_N_per_m": 2.8, "outer_atoms_move_out_from_slab_middle_A": {"Si": 0.0}}, "ground_state": {"method": "r²SCAN", "program": "dft", "energy_above_hull_meV_per_atom": 0, "magnetic_order": "none"}, "notes_on_the_results": {"notes": ["The cut breaks 16.3 Nb–Pd (2.91 to 3.00 Å), 10.8 Nb–Si (2.69 to 2.76 Å), 10.8 Pd–Si (2.42 to 2.50 Å), 8.1 Nb–Nb (3.10 to 3.48 Å) and 2.7 Pd–Pd (2.84 Å) bonds per nm², for the two new faces together."]}, "run_times": {"this_property": ["The learned potential PET-OMat, first guess at the structure, which DFT may not use (12 atoms): 8 s on 4 vCPUs (Intel Xeon).", "The learned potential PET-OMat, screening and relaxations of candidate slabs, 3 runs (at most 112 atoms): from 41 s (1 face) to 2.4 min (13 faces) on 16 vCPUs, summing to 4.3 min.", "r²SCAN relaxation in a fixed cell, 4 runs (cell with vacuum): from 26 s (24 atoms, 50 k-points, 5 steps) to 97 s (60 atoms, 20 k-points, 6 steps) on 16 vCPUs (AMD EPYC), summing to 3.5 min.", "r²SCAN single point, 7 runs: from 17 s (12 atoms, 1,215 k-points) to 94 s (60 atoms, 48 k-points, cell with vacuum) on 16 vCPUs, summing to 4.4 min.", "Together these used 3.3 vCPU-hours.", "These runs were for 4 cuts of its faces together."]}}